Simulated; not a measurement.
{"formula": "MgRh4Ir3", "space_group": "C2/m", "property": "Bader charges", "method": {"name": "r²SCAN, with Bader's analysis of the density", "program": "our DFT code", "known_error": "In our tests on over 100 crystals, our DFT code's and VASP's mean charges of an element differed by 0.01 e in the median, and by about 0.3 e at most, in perchlorates, where our DFT code's match a calculation with all the electrons."}, "notes": ["Sites are numbered by element in the order of the structure's list, and are given only where an element's atoms differ by 0.05 e or more.", "A Bader charge is not an oxidation state: in a salt it's usually smaller, and in an alloy it also counts how the atoms share the space.", "Our own script averages the atoms' charges, and gives any maximum of the density on a bond between two like atoms of a non-metal or metalloid to those atoms.", "Electrons between the atoms, as in an electride, count as an atom's unless the density has a maximum there.", "The values leave out spin–orbit coupling."], "structure": {"cell": {"a": 9.376, "b": 5.418, "c": 4.699, "beta": 109.51}, "sites": [["Mg", "2a", 0, 0, 0], ["Rh", "4e", 0.25, 0.25, 0], ["Rh", "4i", 0.2525, 0, 0.5117], ["Ir", "2b", 0, 0.5, 0], ["Ir", "4h", 0, 0.2544, 0.5]], "relaxed_in": "r²SCAN", "starting_structure": "a calculated one from the Alexandria database"}, "values": {"mean_charges_e": {"Mg": 1.63, "Rh": -0.12, "Ir": -0.38}, "charges_of_unlike_sites_e": {"Rh1": -0.18, "Rh2": -0.06, "Ir1": -0.31, "Ir2": -0.42}, "mean_basin_volumes_Å3": {"Mg": 4.7, "Rh": 14.5, "Ir": 16.6}}, "ground_state": {"method": "r²SCAN", "program": "our DFT code", "energy_above_hull_meV_per_atom": 31, "magnetic_order": "none"}, "run_times": {"this_property": ["Our DFT code, r²SCAN single point with Bader charges (8 atoms, 825 k-points): 19 s on 16 vCPUs (AMD EPYC)."]}}